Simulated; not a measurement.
{"formula": "Li2ZrAs2", "space_group": "P-3m1", "property": "optical response and colour of a metal", "method": {"name": "r²SCAN", "program": "dft", "known_error": "In our tests on 21 metals, its reflectance near 633 nm missed the measured one by 4 percentage points in the median, but by 19 to 28 in copper, TiN and AuAl₂, and in an earlier test by 38 in VN."}, "notes": ["The spectrum is that of independent particles, without local fields or spin–orbit coupling. The free electrons' damping isn't calculated, but taken as 0.1 eV. The transitions between bands are smeared by 0.1 eV, and their lifetimes, which would smooth peaks and dips, are left out.", "A reflectance is a flat surface's at normal incidence, and the colour is that of its mirror reflection in daylight. They and ε are means over polarisations. The film is free-standing and has that mean ε, and the sunlight is AM1.5G. The sphere is far smaller than the wavelength, and a value for a range is a mean over photon energy. The dip is the lowest clear local minimum from 390 to 750 nm, and its place is only rough."], "caution": "Some of these results are doubtful; see the notes after them.", "structure": {"cell": {"a": 3.982, "c": 6.789}, "sites": [["Li", "2d", "1/3", "2/3", 0.3754], ["Zr", "1a", 0, 0, 0], ["As", "2d", "1/3", "2/3", 0.7726]], "relaxed_in": "r²SCAN", "starting_structure": "a calculated one, made by putting other elements into a structure from the Materials Project or the Crystallography Open Database and relaxing it with the learned potential PET-OMat"}, "values": {"unscreened_plasma_energy_of_free_electrons_eV": null, "polarisation_of_plasmon_and_onset": "none, as they are those of the mean ε", "lowest_plasmon_eV": null, "interband_onset_eV": 0.61, "reflectance_percent": {"450 nm": 24, "550 nm": 44, "633 nm": 47, "650 nm": 46}, "permittivity_at_633_nm": {"ε1": 2.7, "ε2": 18}, "dip_in_reflectance": {"wavelength_nm": 450, "reflectance_percent": 24}, "interband_ε2": {"0.5 eV": 0.12, "0.75 eV": 4.6, "1 eV": 11, "1.25 eV": 14, "1.5 eV": 20, "2 eV": 17, "3 eV": 5.0, "5 eV": 9.3}, "colour_CIELAB": {"L*": 71, "a*": 0, "b*": 23, "C*": 23}, "sunlight_absorbed_by_an_opaque_piece_percent": 58, "daylight_through_a_10_nm_film_percent": 42, "width_of_hyperbolic_range_eV": 0.0, "absorption_of_a_small_sphere_in_water_um2_per_um3": {"400 to 700 nm": 16, "700 to 1350 nm": 3.7}, "mean_interband_ε2_from_800_to_2500_nm": 10}, "ground_state": {"method": "r²SCAN", "program": "dft", "energy_above_hull_meV_per_atom": 0, "magnetic_order": "none"}, "notes_on_the_results": {"notes": ["In this method it is a semimetal, whose few free carriers depend on how the Fermi level is smeared. Their plasma energy comes out about 1.1 eV (1.3 across c and 0.6 along c), which is too rough to count as a value, and the plasmon gets none either.", "Up to 8 eV, the mean ε₂ of the transitions between bands has local peaks of 20 at 1.6 eV and 12 at 3.9 eV. It first reaches 1 at 0.61 eV.", "At 633 nm, by axis, ε is 0.82 + 24i across c and 6.4 + 6.7i along c. Depending on the polarisation, it reflects 56% across c and 29% along c, a contrast of 26 points by the unrounded values.", "Between 0.5 and 5 eV, a small sphere of it in water absorbs with its most prominent peak at 2.45 eV, where its cross-section for each volume is 26 μm² per μm³ and ε is −0.84 + 6.6i for the polarisation that absorbs most. By 5 eV that cross-section has risen further, to 52. The sphere's plasmon needs ε₁ near −3.5 and a small ε₂.", "From 5.16 eV to 5.72 eV, ε₁ is negative for one polarisation and positive for another, and that is the widest of several such stretches. But to count as hyperbolic it has to be larger in size than ε₂ in both, and no such range is 0.05 eV wide. Within that stretch it comes nearest at 5.48 eV, where ε is −0.83 + 7.2i across c and 2.0 + 7.3i along c."]}, "run_times": {"this_property": ["r²SCAN single point with independent-particle optics (5 atoms, 847 k-points, 58 bands, k·p interpolation between the k-points): 18 s on 4 vCPUs (Intel Xeon)."]}}